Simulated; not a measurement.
{"series": "recombinative desorption, as the reaction changes (crystal: Ge; face: (110); cover of the other sites: H; site: two bonded surface atoms; site's atoms: Ge and Sn)", "what_changes": "the reaction", "about": "These values are gathered from the members' own records, and the series may have further members that aren't given here. A pair of members is compared in the methods that have both. The methods disagree on it if two put it in opposite orders, each by more than any stated margin, and it's otherwise too close to tell if one is within that margin. Signs are counted likewise. A percentage is null where the mean size is within the margin. Agreement between methods doesn't show that they're right.", "quantities": [{"quantity": "the barrier from the lowest earlier minimum on the surface to the saddle, in eV", "methods_and_checks": ["Plane-wave PAW DFT on slabs in the DFT code, with no zero-point terms. A learned potential proposed the structures, r²SCAN+rVV10 converged them, and any other method is a single point on those. This sort of step missed our check against measurements. Against 6 measured barriers to the desorption of H₂ from Si, Ge and diamond, and of HCl and HBr from Ge, with zero-point terms added and the lowest of our mechanisms for each, r²SCAN+rVV10 was off by 0.33 eV on average (15% of their mean size), and too high in 4. On the same structures the error was 0.34 eV (15%) in HSE06-D3(BJ), 0.43 eV (19%) in rev-vdW-DF2, 0.49 eV (21%) in RPBE. Of 8 differences over 0.3 eV between those cases, r²SCAN+rVV10 had the right sign in 8, and was off by 0.63 eV (39%) on average. Most of the references rest on desorption peaks with an assumed prefactor, and are uncertain by about 15%. The largest misses, on diamond, are each for one mechanism. RPBE has no dispersion term, so can put a state that dispersion binds, as it does a large adsorbed molecule, far too high. The methods' agreement is therefore also counted without it. A value “on a cluster” is a hybrid's on the slab, corrected to the named method on a cluster that is cut from it, and so isn't independent of that hybrid's."], "members": [{"member": "Br* + H* → HBr(g), at two bonded surface atoms (Ge–Br and Sn–H)", "r²SCAN+rVV10": 1.68, "CCSD(T) on a cluster": 1.91, "HSE06-D3(BJ)": 1.77, "rev-vdW-DF2": 1.4, "RPBE": 1.41, "ωB97M-V on a cluster": 2.01}, {"member": "CH₃* + H* → CH₄(g), at two bonded surface atoms (Ge–CH₃ and Sn–H)", "note": "Its own record lists a doubt.", "r²SCAN+rVV10": 2.13, "CCSD(T) on a cluster": 2.35, "HSE06-D3(BJ)": 2.2, "rev-vdW-DF2": 1.84, "RPBE": 1.91, "ωB97M-V on a cluster": 2.43}, {"member": "Cl* + H* → HCl(g), at two bonded surface atoms (Ge–Cl and Sn–H)", "r²SCAN+rVV10": 1.75, "CCSD(T) on a cluster": 2.0, "HSE06-D3(BJ)": 1.85, "rev-vdW-DF2": 1.51, "RPBE": 1.54, "ωB97M-V on a cluster": 2.09}, {"member": "F* + H* → HF(g), at two bonded surface atoms (Ge–F and Sn–H)", "r²SCAN+rVV10": 1.95, "CCSD(T) on a cluster": 2.18, "HSE06-D3(BJ)": 2.05, "rev-vdW-DF2": 1.73, "RPBE": 1.82, "ωB97M-V on a cluster": 2.22}, {"member": "H* + H* → H₂(g), at two bonded surface atoms (Ge–H and Sn–H)", "note": "Its own record lists a doubt.", "r²SCAN+rVV10": 1.93, "CCSD(T) on a cluster": 2.13, "HSE06-D3(BJ)": 1.98, "rev-vdW-DF2": 1.64, "RPBE": 1.68, "ωB97M-V on a cluster": 2.18}, {"member": "I* + H* → HI(g), at two bonded surface atoms (Ge–I and Sn–H)", "r²SCAN+rVV10": 1.6, "CCSD(T) on a cluster": 1.75, "HSE06-D3(BJ)": 1.65, "rev-vdW-DF2": 1.29, "RPBE": 1.29, "ωB97M-V on a cluster": 1.85}], "agreement": {"margin": 0.03, "all methods but CCSD(T) on a cluster and RPBE and ωB97M-V on a cluster": {"on_each_member's_sign": {"agree": 6, "disagree": 0}, "on_each_pair's_order": {"agree": 14, "disagree": 0, "too_close_to_tell": 1}}, "all methods": {"on_each_member's_sign": {"agree": 6, "disagree": 0}, "on_each_pair's_order": {"agree": 14, "disagree": 0, "too_close_to_tell": 1}}, "HSE06-D3(BJ) against r²SCAN+rVV10": {"on_each_member's_sign": {"agree": 6, "disagree": 0}, "on_each_pair's_order": {"agree": 14, "disagree": 0, "too_close_to_tell": 1}, "mean_difference": 0.0767, "mean_absolute_difference_as_percent_of_the_mean_size": 4.2, "mean_absolute_difference_in_changes_between_members_as_percent_of_their_mean_size": 11.5}, "rev-vdW-DF2 against r²SCAN+rVV10": {"on_each_member's_sign": {"agree": 6, "disagree": 0}, "on_each_pair's_order": {"agree": 14, "disagree": 0, "too_close_to_tell": 1}, "mean_difference": -0.272, "mean_absolute_difference_as_percent_of_the_mean_size": 14.8, "mean_absolute_difference_in_changes_between_members_as_percent_of_their_mean_size": 16.8}, "CCSD(T) on a cluster against r²SCAN+rVV10": {"on_each_member's_sign": {"agree": 6, "disagree": 0}, "on_each_pair's_order": {"agree": 14, "disagree": 0, "too_close_to_tell": 1}, "mean_difference": 0.213, "mean_absolute_difference_as_percent_of_the_mean_size": 11.6, "mean_absolute_difference_in_changes_between_members_as_percent_of_their_mean_size": 16.5}, "RPBE against r²SCAN+rVV10": {"on_each_member's_sign": {"agree": 6, "disagree": 0}, "on_each_pair's_order": {"agree": 14, "disagree": 0, "too_close_to_tell": 1}, "mean_difference": -0.232, "mean_absolute_difference_as_percent_of_the_mean_size": 12.6, "mean_absolute_difference_in_changes_between_members_as_percent_of_their_mean_size": 30.5}, "ωB97M-V on a cluster against r²SCAN+rVV10": {"on_each_member's_sign": {"agree": 6, "disagree": 0}, "on_each_pair's_order": {"agree": 14, "disagree": 0, "too_close_to_tell": 1}, "mean_difference": 0.29, "mean_absolute_difference_as_percent_of_the_mean_size": 15.8, "mean_absolute_difference_in_changes_between_members_as_percent_of_their_mean_size": 19.8}}}, {"quantity": "the largest rise on the whole way from the reactants to the products, any desorption included, in eV", "methods_and_checks": ["Plane-wave PAW DFT on slabs in the DFT code, with no zero-point terms. A learned potential proposed the structures, r²SCAN+rVV10 converged them, and any other method is a single point on those. This sort of step missed our check against measurements. Against 6 measured barriers to the desorption of H₂ from Si, Ge and diamond, and of HCl and HBr from Ge, with zero-point terms added and the lowest of our mechanisms for each, r²SCAN+rVV10 was off by 0.33 eV on average (15% of their mean size), and too high in 4. On the same structures the error was 0.34 eV (15%) in HSE06-D3(BJ), 0.43 eV (19%) in rev-vdW-DF2, 0.49 eV (21%) in RPBE. Of 8 differences over 0.3 eV between those cases, r²SCAN+rVV10 had the right sign in 8, and was off by 0.63 eV (39%) on average. Most of the references rest on desorption peaks with an assumed prefactor, and are uncertain by about 15%. The largest misses, on diamond, are each for one mechanism. RPBE has no dispersion term, so can put a state that dispersion binds, as it does a large adsorbed molecule, far too high. The methods' agreement is therefore also counted without it. A value “on a cluster” is a hybrid's on the slab, corrected to the named method on a cluster that is cut from it, and so isn't independent of that hybrid's."], "members": [{"member": "Br* + H* → HBr(g), at two bonded surface atoms (Ge–Br and Sn–H)", "r²SCAN+rVV10": 1.84, "CCSD(T) on a cluster": 1.91, "HSE06-D3(BJ)": 1.91, "rev-vdW-DF2": 1.41, "RPBE": 1.41, "ωB97M-V on a cluster": 2.01}, {"member": "CH₃* + H* → CH₄(g), at two bonded surface atoms (Ge–CH₃ and Sn–H)", "note": "Its own record lists a doubt.", "r²SCAN+rVV10": 2.13, "CCSD(T) on a cluster": 2.35, "HSE06-D3(BJ)": 2.2, "rev-vdW-DF2": 1.84, "RPBE": 1.91, "ωB97M-V on a cluster": 2.43}, {"member": "Cl* + H* → HCl(g), at two bonded surface atoms (Ge–Cl and Sn–H)", "r²SCAN+rVV10": 1.75, "CCSD(T) on a cluster": 2.0, "HSE06-D3(BJ)": 1.85, "rev-vdW-DF2": 1.51, "RPBE": 1.54, "ωB97M-V on a cluster": 2.09}, {"member": "F* + H* → HF(g), at two bonded surface atoms (Ge–F and Sn–H)", "r²SCAN+rVV10": 1.95, "CCSD(T) on a cluster": 2.18, "HSE06-D3(BJ)": 2.05, "rev-vdW-DF2": 1.73, "RPBE": 1.82, "ωB97M-V on a cluster": 2.22}, {"member": "H* + H* → H₂(g), at two bonded surface atoms (Ge–H and Sn–H)", "note": "Its own record lists a doubt.", "r²SCAN+rVV10": 1.93, "CCSD(T) on a cluster": 2.13, "HSE06-D3(BJ)": 1.98, "rev-vdW-DF2": 1.64, "RPBE": 1.68, "ωB97M-V on a cluster": 2.18}, {"member": "I* + H* → HI(g), at two bonded surface atoms (Ge–I and Sn–H)", "r²SCAN+rVV10": 1.93, "CCSD(T) on a cluster": 2.01, "HSE06-D3(BJ)": 2.08, "rev-vdW-DF2": 1.5, "RPBE": 1.29, "ωB97M-V on a cluster": 2.12}], "agreement": {"margin": 0.03, "all methods but CCSD(T) on a cluster and RPBE and ωB97M-V on a cluster": {"on_each_member's_sign": {"agree": 6, "disagree": 0}, "on_each_pair's_order": {"agree": 10, "disagree": 2, "too_close_to_tell": 3}}, "all methods": {"on_each_member's_sign": {"agree": 6, "disagree": 0}, "on_each_pair's_order": {"agree": 9, "disagree": 4, "too_close_to_tell": 2}}, "HSE06-D3(BJ) against r²SCAN+rVV10": {"on_each_member's_sign": {"agree": 6, "disagree": 0}, "on_each_pair's_order": {"agree": 12, "disagree": 0, "too_close_to_tell": 3}, "mean_difference": 0.09, "mean_absolute_difference_as_percent_of_the_mean_size": 4.7, "mean_absolute_difference_in_changes_between_members_as_percent_of_their_mean_size": 27.8}, "rev-vdW-DF2 against r²SCAN+rVV10": {"on_each_member's_sign": {"agree": 6, "disagree": 0}, "on_each_pair's_order": {"agree": 10, "disagree": 1, "too_close_to_tell": 4}, "mean_difference": -0.317, "mean_absolute_difference_as_percent_of_the_mean_size": 16.5, "mean_absolute_difference_in_changes_between_members_as_percent_of_their_mean_size": 72.6}, "CCSD(T) on a cluster against r²SCAN+rVV10": {"on_each_member's_sign": {"agree": 6, "disagree": 0}, "on_each_pair's_order": {"agree": 10, "disagree": 1, "too_close_to_tell": 4}, "mean_difference": 0.175, "mean_absolute_difference_as_percent_of_the_mean_size": 9.1, "mean_absolute_difference_in_changes_between_members_as_percent_of_their_mean_size": 61.4}, "RPBE against r²SCAN+rVV10": {"on_each_member's_sign": {"agree": 6, "disagree": 0}, "on_each_pair's_order": {"agree": 9, "disagree": 3, "too_close_to_tell": 3}, "mean_difference": -0.313, "mean_absolute_difference_as_percent_of_the_mean_size": 16.3, "mean_absolute_difference_in_changes_between_members_as_percent_of_their_mean_size": 145.3}, "ωB97M-V on a cluster against r²SCAN+rVV10": {"on_each_member's_sign": {"agree": 6, "disagree": 0}, "on_each_pair's_order": {"agree": 10, "disagree": 1, "too_close_to_tell": 4}, "mean_difference": 0.253, "mean_absolute_difference_as_percent_of_the_mean_size": 13.2, "mean_absolute_difference_in_changes_between_members_as_percent_of_their_mean_size": 53.8}}}, {"quantity": "the reaction energy, in eV", "methods_and_checks": ["Plane-wave PAW DFT on slabs in the DFT code, with no zero-point terms. A learned potential proposed the structures, r²SCAN+rVV10 converged them, and any other method is a single point on those. This sort of step missed our check against measurements. Against 6 measured barriers to the desorption of H₂ from Si, Ge and diamond, and of HCl and HBr from Ge, with zero-point terms added and the lowest of our mechanisms for each, r²SCAN+rVV10 was off by 0.33 eV on average (15% of their mean size), and too high in 4. On the same structures the error was 0.34 eV (15%) in HSE06-D3(BJ), 0.43 eV (19%) in rev-vdW-DF2, 0.49 eV (21%) in RPBE. Of 8 differences over 0.3 eV between those cases, r²SCAN+rVV10 had the right sign in 8, and was off by 0.63 eV (39%) on average. Most of the references rest on desorption peaks with an assumed prefactor, and are uncertain by about 15%. The largest misses, on diamond, are each for one mechanism. RPBE has no dispersion term, so can put a state that dispersion binds, as it does a large adsorbed molecule, far too high. The methods' agreement is therefore also counted without it. A value “on a cluster” is a hybrid's on the slab, corrected to the named method on a cluster that is cut from it, and so isn't independent of that hybrid's."], "members": [{"member": "Br* + H* → HBr(g), at two bonded surface atoms (Ge–Br and Sn–H)", "r²SCAN+rVV10": 1.84, "CCSD(T) on a cluster": 1.86, "HSE06-D3(BJ)": 1.91, "rev-vdW-DF2": 1.41, "RPBE": 0.98, "ωB97M-V on a cluster": 1.99}, {"member": "CH₃* + H* → CH₄(g), at two bonded surface atoms (Ge–CH₃ and Sn–H)", "note": "Its own record lists a doubt.", "r²SCAN+rVV10": 0.56, "CCSD(T) on a cluster": 0.65, "HSE06-D3(BJ)": 0.62, "rev-vdW-DF2": 0.16, "RPBE": -0.24, "ωB97M-V on a cluster": 0.74}, {"member": "Cl* + H* → HCl(g), at two bonded surface atoms (Ge–Cl and Sn–H)", "r²SCAN+rVV10": 1.67, "CCSD(T) on a cluster": 1.65, "HSE06-D3(BJ)": 1.69, "rev-vdW-DF2": 1.26, "RPBE": 0.86, "ωB97M-V on a cluster": 1.81}, {"member": "F* + H* → HF(g), at two bonded surface atoms (Ge–F and Sn–H)", "r²SCAN+rVV10": 1.37, "CCSD(T) on a cluster": 1.24, "HSE06-D3(BJ)": 1.23, "rev-vdW-DF2": 0.96, "RPBE": 0.71, "ωB97M-V on a cluster": 1.43}, {"member": "H* + H* → H₂(g), at two bonded surface atoms (Ge–H and Sn–H)", "note": "Its own record lists a doubt.", "r²SCAN+rVV10": 0.96, "CCSD(T) on a cluster": 1.02, "HSE06-D3(BJ)": 1.01, "rev-vdW-DF2": 0.52, "RPBE": 0.38, "ωB97M-V on a cluster": 1.14}, {"member": "I* + H* → HI(g), at two bonded surface atoms (Ge–I and Sn–H)", "r²SCAN+rVV10": 1.93, "CCSD(T) on a cluster": 2.01, "HSE06-D3(BJ)": 2.08, "rev-vdW-DF2": 1.5, "RPBE": 1.01, "ωB97M-V on a cluster": 2.12}], "agreement": {"margin": 0.03, "all methods but CCSD(T) on a cluster and RPBE and ωB97M-V on a cluster": {"on_each_member's_sign": {"agree": 6, "disagree": 0}, "on_each_pair's_order": {"agree": 15, "disagree": 0}}, "all methods": {"on_each_member's_sign": {"agree": 5, "disagree": 1}, "on_each_pair's_order": {"agree": 14, "disagree": 0, "too_close_to_tell": 1}}, "HSE06-D3(BJ) against r²SCAN+rVV10": {"on_each_member's_sign": {"agree": 6, "disagree": 0}, "on_each_pair's_order": {"agree": 15, "disagree": 0}, "mean_difference": 0.035, "mean_absolute_difference_as_percent_of_the_mean_size": 5.9, "mean_absolute_difference_in_changes_between_members_as_percent_of_their_mean_size": 16.4}, "rev-vdW-DF2 against r²SCAN+rVV10": {"on_each_member's_sign": {"agree": 6, "disagree": 0}, "on_each_pair's_order": {"agree": 15, "disagree": 0}, "mean_difference": -0.42, "mean_absolute_difference_as_percent_of_the_mean_size": 30.3, "mean_absolute_difference_in_changes_between_members_as_percent_of_their_mean_size": 2.9}, "CCSD(T) on a cluster against r²SCAN+rVV10": {"on_each_member's_sign": {"agree": 6, "disagree": 0}, "on_each_pair's_order": {"agree": 15, "disagree": 0}, "mean_difference": 0.0167, "mean_absolute_difference_as_percent_of_the_mean_size": 4.8, "mean_absolute_difference_in_changes_between_members_as_percent_of_their_mean_size": 14.7}, "RPBE against r²SCAN+rVV10": {"on_each_member's_sign": {"agree": 5, "disagree": 1}, "on_each_pair's_order": {"agree": 14, "disagree": 0, "too_close_to_tell": 1}, "mean_difference": -0.772, "mean_absolute_difference_as_percent_of_the_mean_size": 55.6, "mean_absolute_difference_in_changes_between_members_as_percent_of_their_mean_size": 23.6}, "ωB97M-V on a cluster against r²SCAN+rVV10": {"on_each_member's_sign": {"agree": 6, "disagree": 0}, "on_each_pair's_order": {"agree": 15, "disagree": 0}, "mean_difference": 0.15, "mean_absolute_difference_as_percent_of_the_mean_size": 10.8, "mean_absolute_difference_in_changes_between_members_as_percent_of_their_mean_size": 8.2}}}]}